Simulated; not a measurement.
{"reaction": "AlH2(iPr) → AlH3 + propene", "what": "β-Hydride elimination from iPr in dihydrido(isopropyl)aluminium, in the gas", "ligands": {"iPr": "isopropyl"}, "about": "Each species is calculated as one uncharged molecule in vacuum, in its lowest form found, whatever its form in a real solid, liquid or vapour. Molecules are chosen to fill series, and some have never been made.", "series": ["β-Hydride elimination from iPr in MH2(iPr), in the gas", "β-Hydride elimination from X in AlH2X, in the gas", "β-Hydride elimination from iPr in Al(iPr)Z2, in the gas"], "method": {"program": "The DFT code, in Gaussian basis sets, with all electrons and scalar relativity (X2C).", "structures": "Shapes, conformers and spins were searched with the learned potential OrbMol-v2. The lowest few of each spin were then relaxed in PBE0-D3(BJ), which also gave the harmonic vibrations. That used x2c-TZVPPall on C and H, and the energies' basis on other atoms.", "energies": "Single points on those structures, each with a search for lower electronic states, in x2c-TZVPPall (quadruple zeta from K on) with added diffuse functions, and with no counterpoise correction. Open shells are unrestricted, and so is a singlet where that lowers it. Each species has the spin that is lowest in ωB97M-V, which is the main method. ωB97M(2) is a double hybrid.", "CCSD(T)": "On restricted Hartree–Fock orbitals, in x2c-TZVPPall, plus MP2's change on going to x2c-QZVPPall with added diffuse functions. Hf to Hg instead have cc-pwCVTZ-PP and cc-pwCVQZ-PP, with core potentials. The valence is correlated, with any shells just under it, and the rest is frozen. It isn't extrapolated to a complete basis.", "thermal_terms": "An ideal gas at 1 bar, of rigid rotors with PBE0-D3(BJ)'s unscaled harmonic vibrations. The entropy of modes under about 100 cm⁻¹ is damped by Grimme's formula. Only one conformer counts, so entropies and free energies of floppy molecules are rough. All the methods share these terms, and the spin–orbit shift.", "charges_and_bond_orders": "Intrinsic charges and spin populations come from the DFT code's own form of intrinsic atomic orbitals, and bond orders are Wiberg–Mayer indices in similar orbitals.", "spin_orbit_coupling": "Only degenerate radicals' first-order lowering is counted, from their PBE0 orbitals, or for a free atom from the DFT code's built-in PBE atom."}, "check_against_measurements": "This kind of step is unchecked, as the check had no such case. On 16 measured enthalpies of reductive elimination (of H2, CH4, SiH4 or a halogen, mostly from groups 13 and 14), ωB97M-V is off by a mean of 11 kJ/mol (3.7%), and passes the marks that were set beforehand.", "check_of_the_search": "Of 139 random reactions that were searched again, with 2.5 times the effort and other random starts, 0 of 263 species and 2 of 32 saddles came out over 4 kJ/mol lower. The largest fall in a barrier was 41 kJ/mol (13%). The reaction enthalpies moved by a mean of 0.1 kJ/mol (0.04%). That leaves out 1 whose repeat hadn't ended.", "products_less_reactants": {"enthalpy_at_298_K_kJ_per_mol": {"ωB97M-V": 99.2, "PBE0-D3(BJ)": 110.7, "r²SCAN-D4": 102.7, "ωB97M(2)": 98.7, "CCSD(T)": 94.3}, "agreement": "The 5 values agree on its sign. They span 16 kJ/mol, or 17% of ωB97M-V's.", "its_parts_kJ_per_mol": {"ωB97M-V electronic energy": 115.5, "spin–orbit shift": 0.0, "PBE0-D3(BJ) zero-point energy": -18.8, "heating to 298 K": 2.5}, "PBE0-D3(BJ)_entropy_at_298_K_J_per_mol_K": 136, "ωB97M-V_Gibbs_energy_at_1_bar_kJ_per_mol": {"298 K": 59, "500 K": 30, "700 K": 2}, "D3(BJ)_dispersion's_part_of_PBE0's_value_kJ_per_mol": 7.9}, "barrier": {"path": "One step, in the reactant's spin, in which a hydrogen moves from the ligand's β carbon to the centre, through a four-membered ring. No other mechanism was searched, and one may be faster.", "search": "It's the lowest found in 16 tries with the learned potential OrbMol-v2, refined in PBE0-D3(BJ). Only the potential's own saddle, which lies close by, was followed downhill to both sides.", "check_against_measurements": "A check on 9 measured activation energies (of β-hydride elimination from alkyls of B, Al and Ga, and of the decay of SiH4, Si2H6 and GeH4) missed its marks, as only 5 gave a saddle in PBE0. With ωB97M-V added for such saddles, 9 of the same cases give one, and ωB97M-V is off by a mean of 10 kJ/mol (6.3%), and most on Si2H6, whose saddle lies under its products. Its changes between like molecules are 83% off, and too few are clear for a verdict.", "from_the_separate_reactants_to_the_saddle_without_tunnelling": {"enthalpy_at_298_K_kJ_per_mol": {"ωB97M-V": 114.2, "PBE0-D3(BJ)": 104.7, "r²SCAN-D4": 92.6, "ωB97M(2)": 119.6, "CCSD(T)": 117.5}, "agreement": "The 5 values agree on its sign. They span 27 kJ/mol, or 24% of ωB97M-V's.", "its_parts_kJ_per_mol": {"ωB97M-V electronic energy": 125.9, "spin–orbit shift": 0.0, "PBE0-D3(BJ) zero-point energy": -9.0, "heating to 298 K": -2.7}, "PBE0-D3(BJ)_entropy_at_298_K_J_per_mol_K": -15, "ωB97M-V_Gibbs_energy_at_1_bar_kJ_per_mol": {"298 K": 119, "500 K": 121, "700 K": 123}, "D3(BJ)_dispersion's_part_of_PBE0's_value_kJ_per_mol": -0.7}, "saddle_in_PBE0-D3(BJ)": {"imaginary_wavenumber_cm⁻¹": 770, "breaking": [{"bond": "C–H", "length_Å": 1.704, "order": 0.3}, {"bond": "Al–C", "length_Å": 2.139, "order": 0.46}], "forming": [{"bond": "Al–H", "length_Å": 1.668, "order": 0.55}], "moving_hydrogen's_intrinsic_charge_e": -0.13, "centre's_intrinsic_charge_e": 0.61, "atoms_Å": "Al 0.000 0.000 0.000; H -1.302 -0.159 -0.882; H 1.472 -0.508 -0.276; C -0.278 0.815 2.073; C -0.558 -0.553 1.989; C -1.970 -1.073 2.073; H 0.067 1.562 0.581; H -1.086 1.529 2.186; H 0.684 1.157 2.436; H 0.239 -1.226 2.291; H -2.676 -0.374 1.619; H -2.272 -1.221 3.115; H -2.086 -2.027 1.558"}}, "rates": {"method": "Transition-state theory for this one path, with no tunnelling or recrossing. It's capped where the step or its reverse would outrun the collisions of hard spheres 5 Å across. It's the forward rate alone, in the high-pressure limit, so a small molecule at a reactor's pressure can be far slower, and a surface far faster. The rates aren't checked against measurements, and an error of 10 kJ/mol changes one 8-fold at 300 °C. The methods share their entropies, whose error can be tenfold too, and isn't in the spread.", "200 °C": {"log10_of_the_rate_per_s": {"ωB97M-V": -0.3, "PBE0-D3(BJ)": 0.7, "r²SCAN-D4": 2.1, "ωB97M(2)": -0.9, "CCSD(T)": -0.7}, "spread_across_methods_in_powers_of_ten": 3.0, "in_ωB97M-V": {"set_by": "the saddle", "ΔH_kJ_per_mol": 113, "log10_of_the_prefactor_of_exp(−ΔH/RT)_per_s": 12.2}}, "300 °C": {"log10_of_the_rate_per_s": {"ωB97M-V": 2.0, "PBE0-D3(BJ)": 2.8, "r²SCAN-D4": 3.9, "ωB97M(2)": 1.5, "CCSD(T)": 1.7}, "spread_across_methods_in_powers_of_ten": 2.5, "in_ωB97M-V": {"set_by": "the saddle", "ΔH_kJ_per_mol": 113, "log10_of_the_prefactor_of_exp(−ΔH/RT)_per_s": 12.3}}, "400 °C": {"log10_of_the_rate_per_s": {"ωB97M-V": 3.6, "PBE0-D3(BJ)": 4.3, "r²SCAN-D4": 5.3, "ωB97M(2)": 3.2, "CCSD(T)": 3.3}, "spread_across_methods_in_powers_of_ten": 2.1, "in_ωB97M-V": {"set_by": "the saddle", "ΔH_kJ_per_mol": 113, "log10_of_the_prefactor_of_exp(−ΔH/RT)_per_s": 12.4}}}, "species": [{"species": "AlH2(iPr)", "name": "dihydrido(isopropyl)aluminium", "formula": "C3H9Al", "spin": "singlet", "starts_relaxed": {"by the learned potential": 24, "by DFT, until clearly higher": 2}, "in_PBE0-D3(BJ)": {"bonds_to_the_centre": [{"ligand": "H", "count": 2, "distances_Å": {"Al–H": 1.591}, "bond_order": 0.92, "relaxed_force_constant_N_per_m": 205, "ligand's_intrinsic_charge_e": -0.23}, {"ligand": "iPr", "count": 1, "distances_Å": {"Al–C": 1.967}, "bond_order": 0.82, "relaxed_force_constant_N_per_m": 213, "ligand's_intrinsic_charge_e": -0.36}], "angles_degrees": {"C–Al–H": [120], "H–Al–H": [119]}, "centre's_charge_e": {"intrinsic": 0.82, "Bader": 2.23}, "dipole_moment_D": 0.72, "highest_filled_level_eV": -7.17, "orbital_gap_eV": 5.76, "zero_point_energy_kJ_per_mol": 276.3, "entropy_at_298_K_J_per_mol_K": 336, "strongest_harmonic_infrared_bands_[cm⁻¹,km/mol]": [[512, 74], [615, 160], [784, 302], [1895, 441], [3017, 94]], "atoms_Å": "Al 0.000 0.000 0.000; H -0.735 -1.029 -0.966; H 1.218 0.859 -0.556; C -0.223 1.527 2.490; C -0.562 0.169 1.878; C -2.028 -0.197 2.104; H -0.806 2.330 2.029; H -0.449 1.549 3.562; H 0.831 1.786 2.370; H 0.050 -0.588 2.397; H -2.698 0.522 1.624; H -2.279 -0.199 3.171; H -2.276 -1.183 1.705"}}, {"species": "AlH3", "name": "aluminium trihydride", "formula": "H3Al", "spin": "singlet", "starts_relaxed": {"by the learned potential": 16, "by DFT, until clearly higher": 3}, "in_PBE0-D3(BJ)": {"bonds_to_the_centre": [{"ligand": "H", "count": 3, "distances_Å": {"Al–H": 1.584}, "bond_order": 0.93, "relaxed_force_constant_N_per_m": 212, "ligand's_intrinsic_charge_e": -0.23}], "angles_degrees": {"H–Al–H": [120]}, "centre's_charge_e": {"intrinsic": 0.7, "Bader": 2.22}, "dipole_moment_D": 0.0, "highest_filled_level_eV": -8.57, "orbital_gap_eV": 6.8, "zero_point_energy_kJ_per_mol": 48.1, "entropy_at_298_K_J_per_mol_K": 208, "strongest_harmonic_infrared_bands_[cm⁻¹,km/mol]": [[702, 324], [785, 414], [1927, 516]], "atoms_Å": "Al 0.000 0.000 0.000; H 0.311 0.949 -1.230; H 1.128 -0.303 1.071; H -1.438 -0.645 0.160"}}, {"species": "propene", "name": "propene", "formula": "C3H6", "smiles": "C=CC", "spin": "singlet"}], "run_times": ["search over shapes, conformers and spins, with the learned potential OrbMol-v2, 3 runs (4 to 13 atoms): 11 to 43 s each on 4 vCPUs (AMD EPYC, Intel Xeon).", "PBE0-D3(BJ) relaxations and vibrations, in the DFT code, 3 runs (4 to 13 atoms): 12 to 109 s each on 4 vCPUs (AMD EPYC).", "single points in four functionals, with PBE0's charges and bond orders, in the DFT code, 4 runs (4 to 13 atoms): 12 to 101 s each on 4 vCPUs (AMD EPYC).", "CCSD(T) in a triple-zeta basis, and MP2 in a quadruple-zeta one, in the DFT code, 2 runs (13 atoms): 23 to 26 s each on 16 vCPUs (AMD EPYC).", "CCSD(T) in a triple-zeta basis, and MP2 in a quadruple-zeta one, in the DFT code (4 atoms): 5 s on 4 vCPUs (AMD EPYC).", "CCSD(T) in a triple-zeta basis, and MP2 in a quadruple-zeta one, in the DFT code (9 atoms): 7 s on 8 vCPUs (AMD EPYC).", "search for the saddle point, with the learned potential OrbMol-v2 (13 atoms): 146 s on 4 vCPUs (AMD EPYC).", "PBE0-D3(BJ) saddle search and vibrations, in the DFT code (13 atoms): 72 s on 4 vCPUs (AMD EPYC)."]}